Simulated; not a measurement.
{"formula": "Zr6Cr7", "space_group": "C2/m", "property": "Bader charges", "method": {"name": "r²SCAN, with Bader's analysis of the density", "program": "our DFT code", "known_error": "In our tests on over 100 crystals, our DFT code's and VASP's mean charges of an element differed by 0.01 e in the median, and by about 0.3 e at most, in perchlorates, where our DFT code's match a calculation with all the electrons."}, "notes": ["Sites are numbered by element in the order of the structure's list, and are given only where an element's atoms differ by 0.05 e or more.", "A Bader charge is not an oxidation state: in a salt it's usually smaller, and in an alloy it also counts how the atoms share the space.", "Our own script averages the atoms' charges, and gives any maximum of the density on a bond between two like atoms of a non-metal or metalloid to those atoms.", "Electrons between the atoms, as in an electride, count as an atom's unless the density has a maximum there.", "The remaining notes are on the crystal's structure and ground state.", "r²SCAN puts the magnetic metals Cr, Fe and Co too low in energy beside many of their compounds, so one that has been made can seem unstable, most of all where that element is among its competing phases.", "r²SCAN can give a metal moments that are too large, or that the real one lacks, and can choose the wrong order.", "r²SCAN's large moments on Cr made several metals' volumes over 5% too large in our tests."], "caution": "The crystal's structure or ground state is in some doubt; see the notes after the results.", "structure": {"cell": {"a": 8.732, "b": 5.489, "c": 10.417, "beta": 108.6}, "sites": [["Zr", "4i", 0.1697, 0, 0.4998], ["Zr", "4i", 0.3501, 0, 0.0462], ["Zr", "4i", 0.4552, 0, 0.3571], ["Cr", "2a", 0, 0, 0], ["Cr", "4i", 0.0941, 0, 0.7743], ["Cr", "8j", 0.1539, 0.2508, 0.2151]], "relaxed_in": "r²SCAN", "starting_structure": "a calculated one from the Alexandria database"}, "values": {"mean_charges_e": {"Zr": 0.7, "Cr": -0.6}, "charges_of_unlike_sites_e": {"Zr1": 0.53, "Zr2": 1.07, "Zr3": 0.51}, "mean_basin_volumes_Å3": {"Zr": 18.6, "Cr": 17.9}}, "ground_state": {"method": "r²SCAN", "program": "our DFT code", "energy_above_hull_meV_per_atom": 126, "magnetic_order": "antiferromagnetic"}, "notes_on_the_results": {"notes": ["The remaining notes are on the crystal's structure and ground state.", "The crystal's relaxation began in space group R-3m with 13 atoms in the primitive cell, and didn't keep that symmetry.", "A non-collinear magnetic order, of which none was calculated, is likely to be lower."]}, "run_times": {"this_property": ["Our DFT code, r²SCAN single point with Bader charges (26 atoms, 200 k-points, spin-polarised): 3.6 min on 16 vCPUs (Intel Xeon)."]}}